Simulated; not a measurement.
{"formula": "BaTiO3", "space_group": "C222_1", "property": "point defect", "of": {"defect": "Ta on Ti's site", "site": ["Ti", "4a", 0.0271, 0, 0]}, "method": {"name": "HSE06 supercell at one k-point, with the atoms held where r²SCAN left them after a search in PBEsol, and corrected for its size", "program": "VASP 6.6.1, with our DFT code for the band gap and the permittivities, and pydefect 0.10.1 for the correction"}, "notes": ["Only the nearest neighbours are listed, so longer bonds may be left out.", "In such a compound of Ti, HSE06's gap may be too wide as well as too narrow, and the levels' depths err with it.", "Spin–orbit coupling is left out, though it is strong in the 5d shell of Ta, so any level or spin that involves that shell is less sure.", "The remaining notes are on the crystal's structure and ground state.", "The crystal lies 6 meV per atom above another structure of this formula, a measured one (COD 9016624) in space group R3m.", "A real form can lie above another if it is made at high pressure or temperature. DFT can also misrank two forms, as r²SCAN puts rutile above anatase, and hcp Co above bcc.", "The gap in r²SCAN is typically 20 to 30% too narrow, by our tests."], "caution": "Some of these results are doubtful; see the notes after them.", "structure": {"cell": {"a": 5.764, "b": 9.914, "c": 13.987}, "sites": [["Ba", "4b", 0, 0.0009, 0.25], ["Ba", "8c", 0.0146, 0.3343, 0.0966], ["Ti", "4a", 0.0271, 0, 0], ["Ti", "8c", 0.0237, 0.3314, 0.8461], ["O", "4b", 0, 0.5208, 0.25], ["O", "8c", 0.0004, 0.1644, 0.9196], ["O", "8c", 0.2244, 0.2557, 0.7532], ["O", "8c", 0.2473, 0.0822, 0.0806], ["O", "8c", 0.2489, 0.0844, 0.4191]], "relaxed_in": "r²SCAN", "starting_structure": "a calculated one from the Materials Project"}, "values": {"host_band_gap_eV": 3.6, "stable_charges": [1, 0], "further_charges_may_be_stable": true, "transition_levels": [{"charges": "+1/0", "above_valence_band_eV": 3.45, "below_conduction_band_eV": 0.15}]}, "ground_state": {"method": "r²SCAN", "program": "our DFT code", "energy_above_hull_meV_per_atom": 6, "magnetic_order": "none"}, "notes_on_the_results": {"notes": ["Charges from +1 to −1 were calculated, in a supercell of 90 atoms whose images lie 9.9 Å apart. There, at one mean-value k-point, away from Γ, VASP relaxed eleven defect structures with PBEsol, and then, with r²SCAN, the best at each charge that the defect held. A relaxation stops, often at its first step in the second functional, once it is predicted to gain under 4 meV more in the first or 8 meV in the second, and that gain is counted. One that runs out of steps may have up to 50 meV left. The size correction (after Kumagai and Oba) uses a static permittivity taken as 29 to over 200 by axis. In our DFT code's perturbation theory with r²SCAN a polar vibration is too near zero in frequency to fix the permittivity, and that vibration is taken as real and very soft. Of two sites it is on the one that is lowest at a charge of +1, by 0.15 eV in PBEsol. Its other charges were started only there, and on another site its levels may differ.", "VASP then ran HSE06 on two of the defect's structures and on the perfect cell, with the atoms held. Those are the states that were stable in r²SCAN or might become so, with any other spin that lay lowest in PBEsol but that neither of the two could hold, and the hybrid hasn't tested any other charge. The valence-band top is the perfect cell's highest level, moved by r²SCAN's step from its k-point to the true top, and the gap of 3.6 eV is HSE06's by our DFT code.", "As the Fermi level rises through the gap, the defect's charge goes from +1 to 0. (+1/0) lies 3.45 eV above the valence-band top and 0.15 eV below the conduction-band bottom. No negative state was found to be stable in the gap (but no starting structure put a second electron into the first one's distortion).", "Counting from the valence-band top, the study from r²SCAN's energies, in the same gap, has (+1/0) at 3.47 eV. That study's energy at a charge of 0 isn't plain r²SCAN's, whose self-interaction tends to spread a carrier. The trapped electron's energy is taken from its orbital, as calculated in the same structure without that carrier.", "At a charge of +1, it has 6 O at 1.97 to 2.03 Å, where Ti had 6 O at 1.88 to 2.12 Å. At a charge of 0, with one unpaired electron and 75% of the atoms' spin on two Ti, it has 6 O at 1.97 to 2.02 Å, where Ti had 6 O at 1.88 to 2.12 Å.", "Where Ta has a partly filled d or f shell, its levels are less sure, since its structures and spins come from semilocal functionals, and a hybrid too can misplace such a shell. At a charge of −1 the extra electrons spread widely from each of the search's usual starting structures that settled in PBEsol, whose conduction band lies too low. So four distorted starting structures were relaxed again at a k-point where that band lies 0.19 eV higher. None gave a settled structure with those electrons localised in the gap. A DX centre isn't ruled out."], "on_the_method": {"known_error": "Twenty donors' levels were 0.13 eV from measured ones on average, but the eight deeper than 0.1 eV were 0.3 off and the worst 1.2."}}, "run_times": {"this_property": ["Our DFT code, r²SCAN single point (30 atoms, 24 k-points): 22 s on 4 vCPUs (AMD EPYC).", "Our DFT code, HSE06 single point (30 atoms, 32 k-points): 3.1 min on 16 vCPUs (AMD EPYC).", "Our DFT code, r²SCAN single point with band energies (30 atoms, 75 k-points, bands at 4 k-points): 14 s on 16 vCPUs (AMD EPYC).", "Our DFT code, r²SCAN DFPT Γ-point phonons, permittivity and Born charges with their ground state (30 atoms, 48 k-points, further k-points of its own for the field's response): 2.5 min on 16 vCPUs (AMD EPYC).", "Our DFT code, r²SCAN DFPT Γ-point phonons with their ground state (30 atoms, 192 k-points): 8.7 min on 16 vCPUs (AMD EPYC).", "pydefect, finite-size charge corrections, 18 runs: 2 to 6 s each on 4 vCPUs (Intel Xeon), summing to 52 s.", "Its runs, timed or not, include those on the perfect crystal, and the semilocal search for the defect's structures."]}}